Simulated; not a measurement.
{"formula": "C21H15F2NO", "space_group": "P2_1", "property": "band gap", "method": {"name": "HSE06, without phonons or spin–orbit coupling, but for the values that name the coupling", "program": "dft", "known_error": ""}, "notes": ["Coordinates of k are in the reciprocal axes of the conventional cell."], "caution": "The crystal's structure or ground state is in some doubt; see the notes after the results.", "structure": {"cell": {"a": 5.387, "b": 8.939, "c": 15.803, "beta": 94.17}, "sites": [["C", "2a", 0.0028, 0, 0.0049], ["C", "2a", 0.0155, 0.8391, 0.6297], ["C", "2a", 0.039, 0.9411, 0.5631], ["C", "2a", 0.0322, 0.1763, 0.8589], ["C", "2a", 0.0513, 0.2718, 0.7902], ["C", "2a", 0.1558, 0.2553, 0.2391], ["C", "2a", 0.1581, 0.3604, 0.3063], ["C", "2a", 0.1419, 0.6084, 0.7043], ["C", "2a", 0.1666, 0.7088, 0.6338], ["C", "2a", 0.2044, 0.9155, 0.5023], ["C", "2a", 0.2194, 0.1768, 0.9247], ["C", "2a", 0.2563, 0.3652, 0.7859], ["C", "2a", 0.3226, 0.2716, 0.1752], ["C", "2a", 0.2833, 0.4604, 0.7092], ["C", "2a", 0.3339, 0.4768, 0.3083], ["C", "2a", 0.3334, 0.685, 0.5705], ["C", "2a", 0.3538, 0.7871, 0.506], ["C", "2a", 0.4226, 0.2732, 0.9216], ["C", "2a", 0.4411, 0.3661, 0.8523], ["C", "2a", 0.4931, 0.3865, 0.1789], ["C", "2a", 0.4998, 0.489, 0.2462], ["H", "2a", 0.0169, 0.4104, 0.0423], ["H", "2a", 0.0276, 0.9535, 0.0685], ["H", "2a", 0.0942, 0.7711, 0.2609], ["H", "2a", 0.0738, 0.5413, 0.441], ["H", "2a", 0.1267, 0.6024, 0.1401], ["H", "2a", 0.1654, 0.5688, 0.9999], ["H", "2a", 0.2144, 0.9943, 0.4506], ["H", "2a", 0.315, 0.1905, 0.1241], ["H", "2a", 0.3443, 0.5565, 0.3601], ["H", "2a", 0.3633, 0.0778, 0.7502], ["H", "2a", 0.3988, 0.9386, 0.1509], ["H", "2a", 0.3757, 0.8972, 0.8696], ["H", "2a", 0.4461, 0.5852, 0.5723], ["H", "2a", 0.4858, 0.7683, 0.4584], ["H", "2a", 0.4355, 0.7737, 0.0261], ["O", "2a", 0.2195, 0.0878, 0.9942], ["N", "2a", -0.0036, 0.6319, 0.7649], ["F", "2a", 0.2041, 0.3788, 0.6374], ["F", "2a", 0.4672, 0.9862, 0.299]], "relaxed_in": "r²SCAN+rVV10", "starting_structure": "a measured one from the Crystallography Open Database"}, "values": {"band_gap_eV": 3.93, "gap_type": "direct", "valence_top_at": "zone-boundary point k = (0, 0, 0.5)", "conduction_bottom_at": "zone-boundary point k = (0, 0, 0.5)", "least_direct_gap_eV": 3.93, "band_gap_with_spin_orbit_eV": 3.93}, "ground_state": {"method": "r²SCAN+rVV10", "program": "dft", "energy_above_hull_meV_per_atom": 235, "band_gap_eV": 3.12, "magnetic_order": "none"}, "notes_on_the_results": {"notes": ["Spin–orbit coupling doesn't change the gap in r²SCAN on this structure, and so is taken not to change HSE06's.", "The remaining notes are on the crystal's structure and ground state.", "The crystal's relaxation moved far from the starting structure.", "Its volume ends 8% smaller than in the measured structure from which it began. The calculation leaves out thermal and zero-point expansion."]}, "run_times": {"this_property": ["HSE06 single point with band energies (80 atoms, 8 k-points, bands at 4 k-points): 51 s on 32 vCPUs (Intel Xeon).", "r²SCAN single point, 2 runs (80 atoms): 10 s (16 k-points) and 26 s (60 k-points) on 16 vCPUs (AMD EPYC).", "r²SCAN single point with band energies, 2 runs (80 atoms, 16 k-points): 58 s (bands at 62 k-points) and 1.8 min (bands at 37 k-points) on 16 vCPUs (Intel Xeon).", "r²SCAN+SOC single point with band energies (80 atoms, 16 k-points, with a search for the band edges over many further k-points): 2.5 min on 16 vCPUs (AMD EPYC).", "Together these used 2.0 vCPU-hours.", "Of these, the runs added for a study of the band edges with spin–orbit coupling (methods run: r²SCAN, r²SCAN+SOC) used 94 vCPU-minutes.", "A calculation may also rest on runs that weren't added for it."]}}